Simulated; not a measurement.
{"formula": "ZnS", "space_group": "P3m1", "property": "band gap", "method": {"name": "HSE06, without phonons or spin–orbit coupling, but for the values that name the coupling", "program": "dft", "known_error": "In our tests on 150 semiconductors to which it gave 1 to 4 eV, HSE06 missed the measured gap by 0.3 eV on average, and was up to about 1 eV too narrow in ionic ones."}, "structure": {"cell": {"a": 3.81, "c": 56.043}, "sites": [["Zn", "1a", 0, 0, 0], ["Zn", "1a", 0, 0, 0.1112], ["Zn", "1a", 0, 0, 0.2778], ["Zn", "1a", 0, 0, 0.389], ["Zn", "1a", 0, 0, 0.6112], ["Zn", "1a", 0, 0, 0.7778], ["Zn", "1b", "1/3", "2/3", 0.0556], ["Zn", "1b", "1/3", "2/3", 0.2222], ["Zn", "1b", "1/3", "2/3", 0.4445], ["Zn", "1b", "1/3", "2/3", 0.5557], ["Zn", "1b", "1/3", "2/3", 0.7222], ["Zn", "1b", "1/3", "2/3", 0.8889], ["Zn", "1c", "2/3", "1/3", 0.1667], ["Zn", "1c", "2/3", "1/3", 0.3334], ["Zn", "1c", "2/3", "1/3", 0.5001], ["Zn", "1c", "2/3", "1/3", 0.6667], ["Zn", "1c", "2/3", "1/3", 0.8333], ["Zn", "1c", "2/3", "1/3", 0.9445], ["S", "1a", 0, 0, 0.0696], ["S", "1a", 0, 0, 0.2361], ["S", "1a", 0, 0, 0.3473], ["S", "1a", 0, 0, 0.5696], ["S", "1a", 0, 0, 0.7361], ["S", "1a", 0, 0, 0.9584], ["S", "1b", "1/3", "2/3", 0.0139], ["S", "1b", "1/3", "2/3", 0.1806], ["S", "1b", "1/3", "2/3", 0.4028], ["S", "1b", "1/3", "2/3", 0.5141], ["S", "1b", "1/3", "2/3", 0.6806], ["S", "1b", "1/3", "2/3", 0.8472], ["S", "1c", "2/3", "1/3", 0.1251], ["S", "1c", "2/3", "1/3", 0.2917], ["S", "1c", "2/3", "1/3", 0.4584], ["S", "1c", "2/3", "1/3", 0.6251], ["S", "1c", "2/3", "1/3", 0.7917], ["S", "1c", "2/3", "1/3", 0.9029]], "relaxed_in": "r²SCAN", "starting_structure": "a calculated one from the Materials Project"}, "values": {"band_gap_eV": 3.39, "gap_type": "direct", "valence_top_at": "Γ", "conduction_bottom_at": "Γ", "least_direct_gap_eV": 3.39, "band_gap_with_spin_orbit_eV": 3.37}, "measured": ["Measured on ZnS (zincblende, F-43m): band gap 3.66 eV (300 K, direct).", "Measured on ZnS (cubic, F-43m): band gap 3.67 eV (298 K).", "Measured on ZnS (phase not stated): band gap 3.6 eV (300 K).", "Measured on ZnS (zincblende, F-43m): band gap 3.66 eV (300 K).", "Measured on ZnS (phase not stated): band gap 3.54 eV (bulk).", "Measured on ZnS (sphalerite, F-43m): band gap 3.6 eV."], "ground_state": {"method": "r²SCAN", "program": "dft", "energy_above_hull_meV_per_atom": 0, "band_gap_eV": 2.72, "magnetic_order": "none"}, "notes_on_the_results": {"notes": ["The gap with spin–orbit coupling is HSE06's, less the 0.02 eV that the coupling takes from the gap in r²SCAN on this structure."]}, "run_times": {"this_property": ["HSE06 single point with band energies (36 atoms, 36 k-points, bands at 1 k-point): 48 s on 32 vCPUs (AMD EPYC).", "r²SCAN+SOC single point with band energies (36 atoms, 36 k-points, with a search for the band edges over many further k-points): 3.6 min on 16 vCPUs (AMD EPYC).", "Together these used 83 vCPU-minutes.", "Of these, the runs added for a study of the band edges with spin–orbit coupling (methods run: r²SCAN+SOC) used 57 vCPU-minutes.", "A calculation may also rest on runs that weren't added for it."]}}